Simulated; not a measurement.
{"formula": "MgGa2O4", "space_group": "R3m", "property": "infrared spectrum", "method": {"name": "r²SCAN, from the harmonic vibrations at Γ and the Born charges", "program": "dft", "known_error": "In our tests of r²SCAN on 200 measured infrared and Raman lines of 41 crystals, half of the frequencies were within 1.6% and nine in ten within 7%, soft ones worst, but no intensity was compared with a measurement."}, "notes": ["By symmetry, the optical modes are 10A1 + 13E, seen in both Raman and infrared spectra; and 3A2, seen in neither.", "Only a few kinds of bond are examined in naming a mode's motion, so it may also stretch others.", "The lines are at their harmonic, transverse frequencies. Stability away from Γ wasn't calculated. Intensities are areas, averaged over directions and for a mole of the formula as it's written. A relative one has the largest as 100, and is null where symmetry forbids the line. Brackets give the direction of the field that is absorbed. Only the main shares of the kinetic energy are given.", "The remaining notes are on the crystal's structure and ground state.", "The gap in r²SCAN is typically 20 to 30% too narrow, by our tests."], "caution": "The crystal's structure or ground state is in some doubt; see the notes after the results.", "structure": {"cell": {"a": 5.879, "c": 14.365}, "sites": [["Mg", "3a", 0, 0, 0], ["Mg", "3a", 0, 0, 0.377], ["Ga", "3a", 0, 0, 0.6184], ["Ga", "9b", 0.1707, 0.8293, 0.8304], ["O", "3a", 0, 0, 0.2402], ["O", "3a", 0, 0, 0.7531], ["O", "9b", 0.1544, 0.8456, 0.0893], ["O", "9b", 0.1753, 0.8247, 0.5762]], "relaxed_in": "r²SCAN", "starting_structure": "a calculated one from the Materials Project"}, "values": {"infrared_active_lines": 23, "strongest_line_cm-1": 376, "its_intensity_km_per_mol": 1556, "total_intensity_km_per_mol": 4414, "highest_polar_longitudinal_frequency_cm-1": 729, "lines": [{"frequency_cm-1": 134, "symmetry": "A2", "relative_intensity": null, "raman_active": false, "kinetic_energy": "Ga 91%"}, {"frequency_cm-1": 144, "symmetry": "E (⊥ c)", "relative_intensity": 1, "raman_active": true, "kinetic_energy": "Ga 81%"}, {"frequency_cm-1": 195, "symmetry": "E (⊥ c)", "relative_intensity": 0, "raman_active": true, "kinetic_energy": "Ga 90%"}, {"frequency_cm-1": 209, "symmetry": "A1 (∥ c)", "relative_intensity": 2, "raman_active": true, "kinetic_energy": "Ga 78%"}, {"frequency_cm-1": 244, "symmetry": "E (⊥ c)", "relative_intensity": 2, "raman_active": true, "kinetic_energy": "Ga 65%, Mg 20%"}, {"frequency_cm-1": 271, "symmetry": "E (⊥ c)", "relative_intensity": 0, "raman_active": true, "kinetic_energy": "Mg 50%, Ga 25%, O 24%"}, {"frequency_cm-1": 272, "symmetry": "A1 (∥ c)", "relative_intensity": 5, "raman_active": true, "kinetic_energy": "Mg 46%, O 30%, Ga 24%"}, {"frequency_cm-1": 330, "symmetry": "A2", "relative_intensity": null, "raman_active": false, "kinetic_energy": "O 99%", "motion": "stretches Ga–O"}, {"frequency_cm-1": 332, "symmetry": "E (⊥ c)", "relative_intensity": 0, "raman_active": true, "kinetic_energy": "O 98%", "motion": "stretches Ga–O"}, {"frequency_cm-1": 356, "symmetry": "E (⊥ c)", "relative_intensity": 26, "raman_active": true, "kinetic_energy": "O 92%"}, {"frequency_cm-1": 376, "symmetry": "E (⊥ c)", "relative_intensity": 100, "raman_active": true, "kinetic_energy": "O 81%, Ga 18%", "motion": "stretches Ga–O"}, {"frequency_cm-1": 385, "symmetry": "A1 (∥ c)", "relative_intensity": 9, "raman_active": true, "kinetic_energy": "Ga 68%, Mg 22%"}, {"frequency_cm-1": 401, "symmetry": "A1 (∥ c)", "relative_intensity": 43, "raman_active": true, "kinetic_energy": "O 52%, Ga 32%, Mg 17%", "motion": "stretches Ga–O"}, {"frequency_cm-1": 422, "symmetry": "E (⊥ c)", "relative_intensity": 2, "raman_active": true, "kinetic_energy": "O 36%, Ga 35%, Mg 29%"}, {"frequency_cm-1": 437, "symmetry": "E (⊥ c)", "relative_intensity": 10, "raman_active": true, "kinetic_energy": "O 49%, Mg 46%", "motion": "stretches Mg–O"}, {"frequency_cm-1": 450, "symmetry": "A2", "relative_intensity": null, "raman_active": false, "kinetic_energy": "O 92%", "motion": "stretches Ga–O"}, {"frequency_cm-1": 457, "symmetry": "A1 (∥ c)", "relative_intensity": 2, "raman_active": true, "kinetic_energy": "O 53%, Ga 28%, Mg 19%", "motion": "stretches Ga–O"}, {"frequency_cm-1": 488, "symmetry": "A1 (∥ c)", "relative_intensity": 12, "raman_active": true, "kinetic_energy": "Mg 59%, O 36%", "motion": "stretches Mg–O"}, {"frequency_cm-1": 506, "symmetry": "E (⊥ c)", "relative_intensity": 0, "raman_active": true, "kinetic_energy": "O 83%", "motion": "stretches Ga–O"}, {"frequency_cm-1": 552, "symmetry": "E (⊥ c)", "relative_intensity": 0, "raman_active": true, "kinetic_energy": "O 97%", "motion": "stretches Ga–O"}, {"frequency_cm-1": 552, "symmetry": "A1 (∥ c)", "relative_intensity": 10, "raman_active": true, "kinetic_energy": "O 93%"}, {"frequency_cm-1": 584, "symmetry": "E (⊥ c)", "relative_intensity": 41, "raman_active": true, "kinetic_energy": "O 91%", "motion": "stretches Ga–O"}, {"frequency_cm-1": 607, "symmetry": "A1 (∥ c)", "relative_intensity": 7, "raman_active": true, "kinetic_energy": "O 86%", "motion": "stretches Mg–O"}, {"frequency_cm-1": 645, "symmetry": "E (⊥ c)", "relative_intensity": 9, "raman_active": true, "kinetic_energy": "O 87%", "motion": "stretches Mg–O and Ga–O"}, {"frequency_cm-1": 685, "symmetry": "A1 (∥ c)", "relative_intensity": 0, "raman_active": true, "kinetic_energy": "O 99%", "motion": "stretches Ga–O"}, {"frequency_cm-1": 721, "symmetry": "A1 (∥ c)", "relative_intensity": 0, "raman_active": true, "kinetic_energy": "O 99%", "motion": "stretches Ga–O and Mg–O"}]}, "ground_state": {"method": "r²SCAN", "program": "dft", "energy_above_hull_meV_per_atom": 33, "magnetic_order": "none"}, "notes_on_the_results": {"notes": ["The Born charges, as means over directions and each element's atoms, are 2.02 for Mg, 3.07 for Ga and −2.04 for O. A line's dipole needn't follow from the mean Born charges, since their principal values run from −2.72 to −1.66 for O.", "The remaining notes are on the crystal's structure and ground state.", "The crystal lies 33 meV per atom above another structure of this formula, one from OQMD in space group P4_122."]}, "run_times": {"this_property": ["r²SCAN DFPT Γ-point phonons, permittivity and Born charges with their ground state (14 atoms, 4×4×4 k-mesh, further k-points of its own for the field's response): 36 s on 16 vCPUs (Intel Xeon)."]}}